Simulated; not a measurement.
{"material": "amorphous Sb₂₉Ge₁₀Se₆₁", "family": "infrared chalcogenide glasses", "design": {"base": "Se", "second": "Sb", "second_percent": 29, "third": "Ge", "third_percent": 10, "fourth": null, "fourth_percent": 0}, "nominal_atomic_percent": {"Ge": 10.0, "Sb": 29.0, "Se": 61.0}, "method": "One cell of this glass, which learned potentials quenched from the melt and DFT then relaxed. One cell's values scatter about the glass's. The melts were cooled under a load, which was chosen to bring six trial glasses near their measured densities. So fast a quench leaves more disorder than a real glass has, and the composition may really crystallise or unmix. VASP then calculated the cells in r²SCAN+rVV10 at one k-point, without spin. A cell counts as relaxed if no force is over 0.15 eV/Å. A learned potential proposes how the ions follow a strain or a field, and directions in which it slides are pinned. That can leave one cell's modulus a fifth too high. The moduli are Voigt's averages, an upper bound. Neighbours are counted within 0.4 Å of the sum of their covalent radii but not across four-membered rings, and their means are over the atoms. The mean bond length averages each kind of bond's median. The formation energy is from the elements' crystals and molecules, whose runs had their own cutoff and k-meshes, with no correction. The electrons' responses are plain r²SCAN's. The spectrum is of independent electrons on a finer mesh, with the empty bands raised by HSE06's shift. Tauc's line is fitted where α is 100,000 to 400,000 per cm. The index is at 1550 nm, from that spectrum alone. The index leaves out the defects' absorption, below the Tauc gap or under 0.25 eV in r²SCAN. A nearly gapless cell's index can be a fifth from the others'.", "check_against_measurements": {"summary": "Against measurements on chalcogenide films and glasses, this method's mean error, and its root-mean-square error in a change, were: density 3% low and 4% (32 cases, and 1 with no value); Young's modulus 14% low and 20% (32 cases); index 7% high and 11% (18 cases); dielectric constant κ 4% high and 24% (8 cases, and 2 with no value); Tauc gap 22% low and 29% (27 cases). Over amorphous materials of all sorts, they were 1% high and 2% for 50 bond lengths, and 1% high and 13% for 53 coordination numbers. Between like materials the Tauc gap did no better than predicting no change. There were too few cases to judge dielectric constant κ. No formation energy or thermal conductivity was compared.", "properties": {"density": {"bar": "met", "least_change_taken_as_resolved": "10%"}, "Young's modulus": {"bar": "missed, with an error in a change of 20%, against a bar of 13% and 44% for predicting no change", "least_change_taken_as_resolved": "22%"}, "refractive index": {"bar": "missed, with an error in a change of 11%, against a bar of 3.5% and 22% for predicting no change", "least_change_taken_as_resolved": "13%"}, "mean bond length": {"bar": "missed, with an error in a change of 2.7% among films, against a bar of 2% and 22% for predicting no change", "least_change_taken_as_resolved": "4%"}, "mean coordination number": {"bar": "missed, with an error in a change of 13% (15% among films), against a bar of 10% and 69% for predicting no change", "least_change_taken_as_resolved": "17%"}}, "failed": {"Tauc gap, between like materials": "an error in a change of 29%, against a bar of 9% and 24% for predicting no change"}}, "atoms_in_the_cell": {"Ge": 10, "Sb": 28, "Se": 60}, "density_g_per_cm3": 4.952, "youngs_modulus_gpa": 20.514, "mean_coordination": 2.653, "mean_bond_length_angstrom": 2.573, "formation_energy_ev_per_atom": -0.195, "bulk_modulus_gpa": 17.953, "shear_modulus_gpa": 7.832, "failures": [], "structure_from_the_learned_potential": {"cubic_cell_side_angstrom": 14.382, "positions_angstrom": {"Ge": [[10.168, 10.481, 12.671], [11.942, 3.067, 14.106], [13.138, 10.417, 11.35], [4.297, 8.821, 9.438], [13.787, 14.209, 2.18], [10.121, 4.033, 8.76], [0.039, 8.458, 8.23], [0.588, 7.424, 1.187], [5.378, 4.08, 10.955], [13.724, 0.709, 13.054]], "Sb": [[2.392, 2.688, 7.444], [10.066, 9.177, 4.261], [3.66, 8.566, 0.063], [13.21, 2.747, 5.25], [10.559, 0.026, 10.259], [2.798, 6.181, 9.1], [12.441, 5.173, 10.83], [4.601, 3.127, 0.962], [6.663, 6.807, 12.824], [9.061, 0.437, 7.02], [8.057, 13.825, 0.613], [2.24, 11.532, 11.005], [6.631, 8.677, 6.66], [10.923, 11.446, 7.682], [11.549, 6.152, 1.421], [5.938, 1.141, 9.209], [2.65, 11.136, 6.546], [7.787, 3.85, 5.485], [6.546, 1.217, 3.672], [7.674, 9.381, 0.635], [13.735, 7.055, 4.909], [12.071, 13.344, 4.983], [4.36, 12.57, 3.262], [2.369, 1.248, 11.255], [6.581, 12.366, 11.83], [2.19, 1.033, 4.114], [1.526, 9.992, 3.051], [5.765, 6.271, 3.424]], "Se": [[14.262, 3.006, 13.489], [12.268, 3.13, 9.217], [7.098, 2.016, 1.144], [0.517, 4.698, 5.375], [14.157, 2.128, 2.771], [12.153, 13.699, 8.233], [5.864, 6.229, 6.113], [6.504, 0.37, 6.73], [3.826, 5.798, 11.479], [5.309, 5.775, 0.413], [1.381, 3.847, 9.451], [9.054, 1.676, 4.33], [3.617, 0.614, 1.95], [12.766, 10.967, 5.698], [0.492, 13.687, 0.188], [10.811, 4.616, 12.771], [11.407, 0.817, 13.645], [4.498, 11.085, 8.357], [8.059, 5.076, 3.23], [13.673, 10.636, 8.994], [11.184, 6.578, 4.051], [3.155, 0.477, 8.808], [4.323, 4.023, 3.414], [14.194, 14.354, 10.897], [8.329, 14.22, 12.401], [9.839, 10.837, 0.639], [5.431, 3.632, 8.6], [4.102, 10.143, 4.627], [8.869, 7.226, 14.193], [10.07, 4.582, 6.46], [4.209, 9.897, 11.825], [11.653, 8.685, 12.084], [6.038, 12.367, 0.033], [3.353, 13.444, 12.357], [8.742, 2.237, 9.582], [3.799, 13.732, 5.55], [1.631, 7.289, 13.485], [2.707, 10.892, 0.9], [10.977, 3.638, 1.826], [9.3, 8.558, 6.634], [0.295, 1.22, 6.758], [8.092, 10.156, 11.638], [14.002, 5.368, 1.674], [11.611, 12.237, 11.91], [2.508, 7.573, 2.646], [12.592, 7.331, 7.231], [9.576, 12.529, 5.563], [7.659, 9.029, 3.262], [0.827, 7.474, 10.221], [7.531, 4.675, 11.703], [0.762, 13.181, 3.844], [11.642, 13.271, 2.415], [6.644, 8.133, 9.191], [1.781, 8.498, 6.646], [8.69, 13.001, 9.122], [4.972, 2.045, 12.046], [0.546, 10.677, 12.802], [6.965, 13.022, 3.427], [13.587, 9.226, 1.685], [10.266, 6.177, 9.799]]}}, "structure_relaxed_by_dft": {"cubic_cell_side_angstrom": 14.384, "positions_angstrom": {"Ge": [[10.252, 10.49, 12.674], [11.974, 3.16, 14.065], [13.217, 10.354, 11.31], [4.398, 8.786, 9.365], [13.64, 14.347, 2.246], [10.219, 4.017, 8.66], [0.104, 8.377, 8.107], [0.562, 7.385, 1.117], [5.429, 4.049, 11.037], [13.715, 0.716, 13.074]], "Sb": [[2.377, 2.648, 7.447], [10.065, 9.344, 4.109], [3.679, 8.45, 0.144], [13.312, 3.506, 5.342], [10.585, 0.079, 10.293], [2.87, 6.105, 9.043], [12.536, 5.268, 10.674], [4.464, 3.018, 1.1], [6.751, 6.852, 12.805], [8.973, 0.414, 7.086], [7.994, 13.775, 0.654], [2.344, 11.527, 11.003], [6.739, 8.815, 6.564], [10.855, 11.413, 7.737], [11.532, 6.303, 1.326], [5.843, 1.02, 9.324], [2.582, 11.138, 6.58], [7.749, 3.855, 5.495], [6.383, 1.157, 3.693], [7.721, 9.356, 0.584], [13.592, 6.441, 4.774], [11.986, 13.348, 5.048], [4.164, 12.675, 3.254], [2.426, 1.182, 11.374], [6.61, 12.323, 11.827], [1.87, 1.105, 4.408], [1.45, 10.019, 2.999], [5.69, 6.268, 3.47]], "Se": [[14.304, 3.016, 13.499], [12.437, 3.245, 9.004], [7.004, 1.939, 1.192], [1.252, 4.529, 5.578], [14.025, 2.266, 2.878], [12.097, 13.704, 8.233], [5.874, 6.345, 6.153], [6.397, 0.303, 6.827], [3.951, 5.866, 11.426], [5.278, 6.002, 0.38], [1.501, 3.789, 9.581], [8.886, 1.653, 4.358], [3.428, 0.769, 1.915], [12.616, 10.915, 5.703], [0.37, 13.691, 0.282], [10.898, 4.622, 12.594], [11.412, 0.887, 13.713], [4.548, 11.016, 8.253], [7.943, 5.009, 3.199], [13.674, 10.548, 8.939], [10.94, 6.793, 3.869], [3.254, 0.342, 9.005], [4.304, 3.994, 3.529], [14.202, 14.337, 10.926], [8.346, 14.185, 12.461], [9.893, 10.816, 0.641], [5.539, 3.564, 8.709], [3.988, 10.256, 4.549], [8.978, 7.203, 14.164], [10.069, 4.594, 6.365], [4.299, 9.861, 11.726], [11.699, 8.659, 12.091], [6.053, 12.226, 0.029], [3.351, 13.353, 12.534], [8.872, 2.249, 9.531], [3.673, 13.775, 5.588], [1.673, 7.133, 13.462], [2.671, 10.929, 0.946], [10.855, 3.791, 1.69], [9.383, 8.596, 6.508], [0.428, 1.101, 6.826], [8.207, 10.155, 11.588], [13.965, 5.367, 1.725], [11.731, 12.206, 11.91], [2.517, 7.596, 2.565], [12.716, 7.094, 7.209], [9.482, 12.507, 5.628], [7.596, 9.085, 3.186], [0.987, 7.531, 10.144], [7.561, 4.588, 11.903], [0.603, 13.219, 3.88], [11.509, 13.34, 2.481], [6.82, 8.331, 9.096], [1.858, 8.508, 6.549], [8.682, 13.04, 9.205], [4.969, 2.048, 12.173], [0.647, 10.596, 12.754], [6.805, 12.969, 3.413], [13.564, 9.198, 1.535], [10.25, 6.145, 9.722]]}}, "run_times": ["melt and quench on a learned NEP in LAMMPS, and an anneal on PET-MAD-S 1.6, 6 runs (98 to 102 atoms): 1,180 to 1,716 s each on 4 vCPUs (AMD EPYC).", "r²SCAN+rVV10 relaxation in VASP, 6 runs (98 to 102 atoms): 371 to 2,565 s each on 16 vCPUs (AMD EPYC, Intel Xeon).", "r²SCAN response to a field in VASP, 4 runs (98 to 102 atoms): 901 to 5,350 s each on 16 vCPUs (AMD EPYC, Intel Xeon).", "r²SCAN+rVV10 force constants in VASP, 4 runs (98 to 102 atoms): 383 to 601 s each on 16 vCPUs (AMD EPYC, Intel Xeon).", "r²SCAN+rVV10 elastic constants in VASP, 6 runs (98 to 102 atoms): 641 to 1,210 s each on 16 vCPUs (AMD EPYC).", "HSE06 levels in VASP, 4 runs (98 to 102 atoms): 155 to 247 s each on 16 vCPUs (AMD EPYC, Intel Xeon).", "r²SCAN optical spectrum in VASP, 4 runs (98 to 102 atoms): 377 to 747 s each on 16 vCPUs (AMD EPYC, Intel Xeon)."]}